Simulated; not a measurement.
{"formula": "Ra2Y(BO3)2Cl", "space_group": "P2_1/m", "property": "relaxed structure and formation energy", "method": {"name": "r²SCAN", "program": "dft", "known_error": "On oxides and halides in our tests, it missed measured formation enthalpies by 0.07 eV per atom and volumes by 1% on average."}, "notes": ["A learned potential took the relaxation's first steps, and DFT finished it. No distortion of lower symmetry was looked for, except any that an order of spins or orbitals brings, so the crystal may be unstable against one.", "The values with spin–orbit coupling rest on a further run, with no atom moved. All the others leave it out.", "The hull is built from a list of measured and predicted phases of these elements, in the same method. Most of those were relaxed by a learned potential and then loosely by DFT, which in a few left the potential's cell as it was.", "In our tests the cohesive energies of 22 transition metals missed by 0.4 eV per atom on average, and a compound carries its elements' errors in proportion.", "A label such as Ra1 counts that element's sites, in the structure's order.", "Our list of phases has no other structure of this formula, so none was compared.", "Nearly all the compounds of Ra from which the hull is built are copies of like elements' compounds, so a missing competing phase is likelier than usual.", "Radium has no stable isotope, so this crystal is radioactive.", "The gap in r²SCAN is typically 20 to 30% too narrow, by our tests."], "structure": {"cell": {"a": 6.497, "b": 5.352, "c": 11.642, "beta": 96.32}, "sites": [["Ra", "2e", 0.0942, 0.25, 0.2041], ["Ra", "2e", 0.3439, 0.25, 0.5779], ["Y", "2e", 0.3487, 0.25, 0.915], ["B", "2e", 0.6228, 0.25, 0.2697], ["B", "2e", 0.7909, 0.25, 0.931], ["O", "2e", 0.4858, 0.25, 0.3517], ["O", "2e", 0.9908, 0.25, 0.9075], ["O", "4f", 0.2986, 0.5284, 0.7687], ["O", "4f", 0.3228, 0.5327, 0.0605], ["Cl", "2e", 0.8519, 0.25, 0.5898]], "relaxed_in": "r²SCAN", "before_relaxation": {"source": "a guess, made by putting other elements into another crystal's structure, with its cell estimated from like compounds, by learned potentials and a fit to DFT's volumes", "space_group": "P2_1/m", "cell": {"a": 6.499, "b": 5.429, "c": 11.855, "beta": 96.7}, "sites": [["Ra", "2e", 0.1009, 0.25, 0.2029], ["Ra", "2e", 0.3549, 0.25, 0.5854], ["Y", "2e", 0.354, 0.25, 0.9147], ["B", "2e", 0.6208, 0.25, 0.2693], ["B", "2e", 0.7952, 0.25, 0.9326], ["O", "2e", 0.4787, 0.25, 0.3475], ["O", "2e", 0.9929, 0.25, 0.905], ["O", "4f", 0.3039, 0.5298, 0.77], ["O", "4f", 0.3183, 0.5352, 0.0554], ["Cl", "2e", 0.8579, 0.25, 0.5835]]}}, "values": {"formation_energy_eV_per_atom": -3.148, "energy_above_hull_meV_per_atom": 0, "cohesive_energy_eV_per_atom": 6.3, "band_gap_eV": 4.48, "gap_is_direct": false, "least_direct_gap_eV": 4.6, "density_g_per_cm3": 5.73, "volume_Å3_per_atom": 16.77, "magnetic_order": "none", "formation_energy_with_spin_orbit_eV_per_atom": -3.146, "band_gap_with_spin_orbit_eV": 4.49, "least_direct_gap_with_spin_orbit_eV": 4.61, "dimensions_of_bonding": 3, "is_polar": false, "nearest_neighbours_Å": {"B–O": 1.36, "Y–O": 2.26, "Ra–O": 2.72, "Ra–Cl": 3.22}, "neighbours": {"Ra1": "8 O (7 at 2.80 to 3.00 and 1 at 3.45 Å) and 2 Cl at 3.59 Å [4 more O at 4.04 to 4.10 Å]", "Ra2": "5 O (2 at 2.72, 1 at 2.88 and 2 at 2.98 Å) and 4 Cl (1 at 3.22, 1 at 3.29 and 2 at 3.47 Å)", "Y": "7 O at 2.26 to 2.42 Å", "B1 and B2": "3 O at 1.36 to 1.39 Å", "O1": "1 B at 1.38 Å and 4 Ra (1 at 2.88, 1 at 2.91 and 2 at 2.98 Å)", "O2": "1 B at 1.36 Å, 1 Y at 2.32 Å and 3 Ra (2 at 3.00 and 1 at 3.45 Å)", "O3": "1 B at 1.38 Å, 1 Y at 2.26 Å and 2 Ra at 2.72 and 2.86 Å", "O4": "1 B at 1.39 Å, 2 Y at 2.29 and 2.42 Å and 1 Ra at 2.80 Å", "Cl": "6 Ra at 3.22 to 3.59 Å"}, "shortest_distances_of_other_pairs_Å": {"Ra–B": 3.21, "Y–Y": 3.75, "Ra–Y": 3.91, "Ra–Ra": 3.92}, "lowest_mixture_of_other_formulas": [{"formula": "Ra3Y(BO3)3", "space_group": "P6_3cm", "share_of_atoms": 0.667, "formation_energy_eV_per_atom": -3.098, "structure_is_by_analogy": true}, {"formula": "YBO3", "space_group": "Cmcm", "share_of_atoms": 0.208, "formation_energy_eV_per_atom": -3.377, "structure_is_from": "the Materials Project"}, {"formula": "RaCl2", "space_group": "Fm-3m", "share_of_atoms": 0.125, "formation_energy_eV_per_atom": -2.896, "structure_is_by_analogy": true}], "energy_above_that_mixture_meV_per_atom": -17}, "notes_on_the_results": {"notes": ["Through its 8 O and 2 Cl, Ra1 shares faces with 1 Ra and 1 Y, edges with 8 Ra, 2 Y and 3 B, and corners with 2 Ra, 2 Y and 2 B. Through its 5 O and 4 Cl, Ra2 shares faces with 3 Ra, edges with 8 Ra, 1 Y and 2 B, and corners with 4 Ra and 1 B. Through its 7 O, Y shares a face with 1 Ra, edges with 3 Ra, 2 Y and 1 B, and corners with 2 Ra and 5 B. Through its 3 O, B1 shares edges with 3 Ra, and corners with 2 Ra and 2 Y. Through its 3 O, B2 shares edges with 2 Ra and 1 Y, and corners with 1 Ra and 3 Y.", "The formation energy is relative to bcc Ra, hcp Y (ferromagnetic in r²SCAN, unlike the real metal; the moments lower that metal by about 40 meV per Y atom), α-rhombohedral B, O₂ molecules and Cl₂ molecules.", "The relaxed crystal is itself among the listed phases, one built by analogy with a form of Ba₂YB₂O₆Cl.", "No moments survive from a start with parallel spins.", "The band gap is indirect, from the zone-boundary point k = (0.5, 0, 0) to Γ. The least direct gap lies at Γ. Here k is in the reciprocal axes of the conventional cell."]}, "run_times": {"relaxation_and_ground_state": ["The learned potential PET-MAD, first guess at the structure, which DFT may not use (24 atoms): 18 s on 4 vCPUs (Intel Xeon).", "r²SCAN single point, 2 runs (24 atoms): 30 s (18 k-points) and 2.0 min (24 k-points, spin-polarised) on 4 vCPUs (Intel Xeon).", "r²SCAN single point (24 atoms, 108 k-points): 21 s on 16 vCPUs (Intel Xeon).", "r²SCAN relaxation (24 atoms, 24 k-points, 13 steps): 89 s on 16 vCPUs (Intel Xeon).", "r²SCAN single point with band energies (24 atoms, 24 k-points, bands at 69 k-points): 24 s on 16 vCPUs (Intel Xeon).", "r²SCAN single point with band energies (24 atoms, 24 k-points, bands at 10 k-points): 48 s on 4 vCPUs (Intel Xeon).", "r²SCAN+SOC single point with band energies (24 atoms, 18 k-points, bands at 13 k-points): 2.7 min on 16 vCPUs (Intel Xeon).", "Together these used 93 vCPU-minutes."]}}